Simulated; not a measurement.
{"film": "amorphous In–Ga oxide (In:Ga = 2:1)", "defect": "one added H", "series": "Added H atoms in amorphous In–Ga oxide (In:Ga = 2:1), from site to site", "method": "Plane-wave PAW DFT in our DFT code, at the one k-point (¼, ¼, ¼) and at the film's own fixed lattice. r²SCAN found the structures, with the middle of a smooth cutoff at 330 eV in the searches and then at 540 eV. HSE06, DD-PBE0 and HISS are single points at those structures, at 510 eV. DD-PBE0 has 1/ε∞ = 0.259 of exact exchange, by the film's calculated ε∞, and HISS is a double range-separated hybrid. An even number of electrons was relaxed without spin, and then tested for a lower magnetic state in r²SCAN, but in the hybrids only at saddles with a narrow gap. \"HSE06, relaxed\" is no single point, but has each structure converged again in HSE06. At each charge DFT relaxed starting structures about the site, and for a full shell that stayed there a learned potential proposed more. The lowest form at the site was taken, which needn't be the lowest in the cell. Where hops were searched, it then settled, step by step, into any lower minimum that it reaches with its electrons kept, either over less than 0.2 eV or, if that minimum is no hop away, by a way no higher than its lowest hop. Values are for the settled form unless they say otherwise. H was searched throughout one sphere, of radius 3.5 Å about an O, so its forms lie at different places. At +1 it's a hydroxyl. At −1 it was searched as H⁻ on metal, and separately as a hydroxyl beside two electrons that metals trap within 4.2 Å of the H, and a level takes the lower of those in each method unless it says otherwise. That second search mostly began by drawing two metals together as the O between them made way. It had no learned potential, hops or settling, so how fast its form arises is unknown, and charge 0 wasn't started from it. A formation energy has the Fermi level at the conduction edge, counts O from ½O₂ and H from ½H₂ at rest, and has Kumagai and Oba's correction for a charge's images. A level (q/q′) is the Fermi level at which those charges tie. Levels are counted from the same method's conduction edge in the perfect cell, with its atoms at rest, so a negative one is in the gap and a positive one in the band. That edge is at Γ, from a 2×2×2 mesh. Electrons that spread over more than a quarter of the atoms are the band's, and give no value. Atoms' shares and charges, lengths and harmonic wavenumbers are r²SCAN's. A free energy adds the ideal gas and three modes for each atom that comes or goes, and no other change in the film's vibrations or edges. To see whether the glass itself had relaxed, each full shell's form was undone, with any missing O put back in the best of up to 25 holes. A form one hop away wasn't, and may include such a gain. It's the end of one of the lowest few hops, and others may end lower. In, Ga and Zn count as bonded to O within 2.65, 2.35 and 2.5 Å, and to H within 2.45, 2.2 and 2.25. A bond to O is broken or made if it passes that by 0.15 Å on both sides. Coordinates are in Å from the O, the vacant site, the H or the middle of two H.", "film's_making": "The film is modelled by 8 cubic, periodic and stoichiometric cells of 180 atoms, with no surface and no hydrogen of their own. A learned potential cooled each from a melt, at 10 K/ps from 1,900 to 700 K, at no pressure. r²SCAN relaxed the cells to zero pressure, though a cube keeps a shear stress of about 1 GPa, and aged them: it put a vacancy (neutral, and +2) or a proton at each O, or a hydride beside each metal atom, relaxed, undid that and relaxed again, and kept any form that was over 0.04 eV lower with no O–O or metal–metal bond. A wider search can still find lower ones. A sputtered or ALD film isn't made so, and its structure may differ.", "known_errors": "At 34 sites r²SCAN's search was repeated with twice the effort and another seed. Of their 60 forms, 49 kept their energy within 0.05 eV. Seven came out lower, by up to 0.4 eV (about 30% of r²SCAN's gap), and four higher, by up to 0.75. Forms in five compositions were relaxed again in cells eight times as large, in r²SCAN at the lower cutoff and with no new search. Some bare vacancies then gave their electrons to the band, and fell by 0.4 to 1.5 eV (30% of r²SCAN's gap or more), so the small cell can hold forms that a film wouldn't. They were all three neutral ones whose filled level lay within 0.3 eV of the conduction edge, three of 13 from there to 0.7, and seven of nine at +1 within 0.6, but none of 13 deeper forms. With electrons kept at the defect, 39 levels moved by 0.05 eV (root mean square; 4% of that gap), and 81 formation energies by 0.06, but 20 others, in which more than five atoms move over 0.5 Å, by 0.18 (15%). At the same structures, 16 r²SCAN levels differed in VASP by 0.04 eV, and 40 formation energies by 0.07 (root mean squares; 3 and 5% of the gap). From each method's conduction edge, 29 levels lay on average 0.57 eV higher in r²SCAN than in the RPA with G₀W₀'s edge, and 0.40 higher in HSE06 (19 and 14% of G₀W₀'s gap). DD-PBE0's and HISS's differed from the RPA's by 2 and 5% of it (root mean squares), though their gaps are 17% wider. Those tests were made before the hydroxyl was searched at −1. With about twice the starts its energy stayed within 0.05 eV at 17 of 24 sites, fell at six, by up to 0.3 eV (about 25% of r²SCAN's gap), and rose at one, by 0.4. A site then also starts from the whole cell's other minima, which lowered about one in eight, by a median of 0.3 eV and up to 1.2. Others may be missed by as much. In cells eight times as large, 20 forms with two electrons trapped beside one H were relaxed again too. Five of the nine whose filled level lay over r²SCAN's conduction edge or within 0.3 eV of it gave them to the band, but none of 11 deeper ones. With their electrons kept, their levels moved by 0.05 eV (root mean square; 3% of r²SCAN's gap). With the hydroxyl, 13 r²SCAN levels differed in VASP by 0.02 eV (2% of the gap), and 11 lay on average 0.57 eV over the RPA's, HSE06's 0.36 over, DD-PBE0's 0.04 under and HISS's 0.06 over (19, 12, 1 and 2% of G₀W₀'s gap). The correction for images puts its whole charge at the H, which by a model of two point charges lowers its level by about 0.02 eV.", "lab_check": "We found no measured thermodynamic level or formation energy of this defect in an amorphous film, so those and their trends with composition are unchecked. r²SCAN and HSE06 make H a shallow donor in crystalline ZnO, In₂O₃ and β-Ga₂O₃, as H or muonium is observed to be, while DD-PBE0 and HISS put its (+1/−1) level 0.3 eV under β-Ga₂O₃'s conduction edge. In dense amorphous InGaZnO₄ each method makes the lowest H⁺ stabler than the lowest H⁻ up to the conduction edge, in all eight cells, and in HSE06 no neutral atom was stable at any of 58 sites, as measured carriers and muons imply. A hydroxyl beside two trapped electrons, which was searched after that check, is stabler than the cell's lowest H⁺ at the edge in one of them in DD-PBE0 and HISS, and in none in r²SCAN or HSE06. With no bar set, H⁻'s filled level there (at the 50 or so sites where it stood out from the valence band) was on average 27% shallower in HSE06 than a measured state that grows with H but may be OH's, and 3 to 6% deeper in HISS and DD-PBE0. Five of hydrogen's harmonic wavenumbers in crystalline ZnO and In₂O₃ were 5.3% from measured ones in r²SCAN (root mean square, with the stretches' anharmonicity taken out), which just misses our bar of 5%. HSE06's gap of amorphous InGaZnO₄ is 21% under measured ones, and DD-PBE0's and HISS's are 8 to 9% over.", "cell": {"atoms": "In48 Ga24 O108", "side_Å": 13.15, "film's_density_g/cm³": 6.44}, "site": "cell 2, site 110, an O that was chosen at random, apart from its cell's others", "cell's_gap_eV": {"r²SCAN": 1.54, "HSE06": 2.53, "DD-PBE0": 3.31, "HISS": 3.49, "HSE06, relaxed": 2.58}, "calculated_static_permittivity_in_the_correction": 14.8, "charges": [{"charge": "+1", "starting_structures": "57, of which 19 went to another place or bonding", "hydrogen_is": "a hydroxyl", "hydrogen": [{"nearest_O_Å": 0.989, "next_O_Å": 1.87, "between_those_O_Å": 2.82, "nearest_O's_metals": "In at 2.11 Å (5 O), In at 2.25 Å (5 O), In at 2.31 Å (6 O)", "Bader_charge_e": 0.6}], "from_the_chosen_site_Å": 2.3, "film's_change": {"furthest_move": "In by 0.43 Å", "bonds_broken": "1 In–O", "bonds_made": "1 In–O"}, "atoms_within_3.5_Å_xyz": "H 0.00 0.00 0.00; O 0.83 0.44 0.31; O -1.67 -0.29 -0.78; O 1.35 -1.53 -1.26; O -0.33 -2.17 1.06; In 0.05 1.84 1.68; In 1.86 0.51 -1.69; Ga -1.58 1.32 -1.62; In 1.98 -1.48 0.90; O -0.02 0.75 -2.56; In -0.59 -1.55 -2.19; O -1.74 0.80 1.98; In -2.33 -1.23 0.96; O -2.02 2.44 -0.21", "H's_wavenumbers_cm⁻¹": [3268, 1167, 943], "formation_energy_eV": {"r²SCAN": -0.75, "HSE06": -0.59, "DD-PBE0": -0.26, "HISS": -0.22, "HSE06, relaxed": -0.53}, "of_which_the_images'_correction_in_r²SCAN_eV": 0.11, "to_add_for_a_free_energy_eV": {"for its H, against 0.05 bar of H₂": {"100 °C": 0.45, "250 °C": 0.58}}}, {"charge": "0", "searched_without": "any start from the hydroxyl beside trapped electrons, which with one electron may be a form too, and the lowest", "starting_structures": "2, of which 2 gave electrons to the conduction band", "no_form": "r²SCAN found none here, and the hybrids weren't tried."}, {"charge": "−1", "searched_as": "H⁻ on metal", "starting_structures": "45, of which 6 went to another place or bonding and 15 gave electrons to the conduction band", "hydrogen_is": "H on metal", "hydrogen": [{"nearest_O_Å": 2.163, "its_metals": "In at 1.76 Å (5 O), In at 2.22 Å (6 O)", "Bader_charge_e": -0.45}], "from_the_chosen_site_Å": 2.88, "film's_change": {"furthest_move": "Ga by 0.49 Å", "bonds_broken": "1 In–O", "bonds_made": "2 In–O and 1 Ga–O"}, "atoms_within_3.5_Å_xyz": "H 0.00 0.00 0.00; In -0.87 -1.52 0.07; O 0.68 1.89 0.80; In -0.95 1.82 -0.86; Ga 1.34 0.44 1.79; O 0.01 0.61 -2.33; In 2.10 -0.36 -1.44; O 1.25 -2.16 -0.68; O -1.96 -0.57 1.74; O 0.87 -1.25 2.31; O -2.54 -0.09 -1.15; O 2.77 -0.18 0.71; O -1.05 -2.40 -1.92; O -2.02 2.41 0.91; Ga -2.51 1.08 2.15", "H's_wavenumbers_cm⁻¹": [1729, 793, 713], "highest_filled_Kohn–Sham_level_with_over_8%_on_H,_where_near_or_over_the_valence_edge_eV": {"r²SCAN": -1.22, "HSE06": -2.04, "DD-PBE0": -2.8, "HISS": -2.87, "HSE06, relaxed": -2.04}, "formation_energy_eV": {"r²SCAN": 1.47, "HSE06": 1.36, "DD-PBE0": 1.02, "HISS": 1.03, "HSE06, relaxed": 1.3}, "of_which_the_images'_correction_in_r²SCAN_eV": 0.07, "to_add_for_a_free_energy_eV": {"for its H, against 0.05 bar of H₂": {"100 °C": 0.32, "250 °C": 0.44}}}, {"charge": "−1", "searched_as": "a hydroxyl beside two trapped electrons", "starting_structures": "99, of which 69 gave electrons to the conduction band, 10 went to another place or bonding and 6 trapped their charge elsewhere in the film. The structure given was relaxed from a minimum of another search in this cell", "hydrogen_is": "a hydroxyl", "hydrogen": [{"nearest_O_Å": 0.989, "next_O_Å": 1.77, "between_those_O_Å": 2.73, "nearest_O's_metals": "In at 2.22 Å (5 O), In at 2.22 Å (6 O), In at 2.42 Å (7 O)", "Bader_charge_e": 0.59}], "trapped_electrons": {"of_the_highest_filled_level": "In with 3 O has 22% (and gains 0.72 e), In with 4 O has 16% (and gains 0.42 e)", "closest_of_those_metals": "In–In at 2.98 Å, against 3.73 in the perfect film"}, "from_the_chosen_site_Å": 2.96, "film's_change": {"furthest_move": "O by 1.65 Å", "move_over_0.5_Å": "3 O and 2 In", "bonds_broken": "4 In–O", "bonds_made": "1 In–O and 1 Ga–O"}, "atoms_within_3.5_Å_xyz": "H 0.00 0.00 0.00; O 0.49 0.09 -0.85; O -1.10 -0.63 1.24; In 1.70 0.50 1.64; In -1.39 0.02 -2.05; Ga -1.25 -2.34 0.50; In 1.05 2.17 -1.41; In 1.58 -1.97 -1.49; O -2.18 -1.64 -1.11; O 2.92 -0.71 0.32; O 0.24 -3.00 -0.35; O -2.68 1.20 -0.79; O -0.36 3.12 -0.29; In -2.95 0.45 1.20; O -0.15 -1.49 -2.98; O -0.73 2.00 -2.59; In -0.11 2.87 1.79", "H's_wavenumbers_cm⁻¹": [3228, 1065, 913], "trapped_electrons'_Kohn–Sham_level_eV": {"r²SCAN": -0.19, "HSE06": -0.69, "DD-PBE0": -1.4, "HISS": -1.18, "HSE06, relaxed": -0.86}, "formation_energy_eV": {"r²SCAN": 1.16, "HSE06": 0.98, "DD-PBE0": 0.65, "HISS": 0.78, "HSE06, relaxed": 0.94}, "of_which_the_images'_correction_in_r²SCAN_eV": 0.04, "to_add_for_a_free_energy_eV": {"for its H, against 0.05 bar of H₂": {"100 °C": 0.44}}, "relaxed_at_+1,_in_r²SCAN_at_the_lower_cutoff": {"over_the_form_given_at_+1_eV": 0.44, "film's_furthest_atom_from_its_first_place_Å": 1.4}}], "level_(+1/−1)_from_the_conduction_edge_eV": {"r²SCAN": 0.96, "HSE06": 0.78, "DD-PBE0": 0.45, "HISS": 0.5, "HSE06, relaxed": 0.73}, "that_level_with_each_form_at_−1_eV": {"searched as H⁻ on metal": {"r²SCAN": 1.11, "HSE06": 0.98, "DD-PBE0": 0.64, "HISS": 0.62, "HSE06, relaxed": 0.92}, "searched as a hydroxyl beside two trapped electrons": {"r²SCAN": 0.96, "HSE06": 0.78, "DD-PBE0": 0.45, "HISS": 0.5, "HSE06, relaxed": 0.73}}, "stable_charge_at_the_conduction_edge,_before_any_hop": {"r²SCAN": "+1", "HSE06": "+1", "DD-PBE0": "+1", "HISS": "+1", "HSE06, relaxed": "+1"}, "those_methods_agree_on_it": true, "notes": ["In the second form at −1, in r²SCAN, the highest filled level lies over the conduction edge or within 0.3 eV of it, so in a larger cell the band may take its electrons.", "In the second form at −1, the film doesn't go back once the defect is undone, but in r²SCAN stays 0.26 eV over where it began."], "note_on_the_runs": "A run of rough relaxations has up to four, with the time of all and the steps of the longest.", "run_times": ["rough r²SCAN relaxations of a search, in our DFT code, 28 runs (180 to 181 atoms): 46 to 433 s each on 8 vCPUs (AMD EPYC).", "relaxations with a learned potential, and not DFT, 2 runs (181 atoms): 6 to 7 s each on one shared H100.", "rough r²SCAN relaxations of a search, in our DFT code, 32 runs (180 to 181 atoms): 127 to 2,926 s each on 4 vCPUs (AMD EPYC, Intel Xeon).", "r²SCAN relaxation and single point, in our DFT code, 6 runs (180 to 181 atoms): 150 to 541 s each on 8 vCPUs (AMD EPYC, Intel Xeon).", "single points in HSE06, DD-PBE0, HISS, with the search for lower states, in our DFT code, 3 runs (181 atoms): 49 to 63 s each on one H100.", "HSE06 relaxation and single point, in our DFT code, 3 runs (181 atoms): 28 to 38 s each on one H100.", "r²SCAN force constants by finite differences, in our DFT code, 3 runs (181 atoms): 285 to 936 s each on 8 vCPUs (AMD EPYC, Intel Xeon).", "the molecule H₂ in each method, in our DFT code (2 atoms): 61 s on one H200.", "single points in HSE06, DD-PBE0, HISS, with the search for lower states, in our DFT code (180 atoms): 37 s on one H200.", "HSE06 relaxation and single point, in our DFT code (180 atoms): 24 s on one H200.", "single points in r²SCAN, HSE06, DD-PBE0, HISS, with the search for lower states, in our DFT code (180 atoms): 130 s on one H200.", "single points in HSE06, with the search for lower states, in our DFT code (180 atoms): 37 s on one H200."]}